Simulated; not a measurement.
{"material": "amorphous Pb₁₀Te₉₀ oxide", "nominal_atomic_percent": {"O": 65.52, "Pb": 3.45, "Te": 31.03}, "how_its_cells_were_made": "The learned potential PET-MAD-S 1.6 cooled 6 melts of about 100 atoms (starting temperature 2600 to 3000 K) at 57 to 67 K/ps, with its pressure corrected to DFT's, to 45% of their starting temperature, and then to 300 K in a few ps. VASP, in r²SCAN+rVV10 without spin, then relaxed each glass's atoms and volume at 0 K. Springs kept the hot anions from pairing. So fast a quench leaves more disorder than a real glass has, and the composition may really crystallise or unmix.", "cells": 6, "density": {"method": "The volume that VASP's r²SCAN+rVV10 gave after the learned potential's quench.", "known_error": "It was 4% from the measured density (root mean square) in 45 oxide glasses and dense films.", "g_per_cm3": 5.84}, "thermal_conductivity": {"method": "Calculated by the harmonic theory of Allen and Feldman, in r²SCAN+rVV10 without spin, by our plane-wave PAW DFT code. That relaxed each cell's atoms again at its volume, to 0.003 eV/Å, and found its force constants by perturbation theory, at 500 eV and Γ. They were interpolated to 4×4×4 wavevectors, with the long-ranged forces of the Born charges. A mode's diffusivity sums its couplings to the others by the heat flux, and we gave that sum's delta function a Gaussian's standard deviation of 0.85 to 0.89 meV, which is four spacings of the lower half of the modes. The modes have Bose–Einstein statistics, and the structure is frozen at every temperature. Anharmonicity, the long free paths of sound waves, any electrons' heat and a film's interfaces are left out.", "known_error": "It usually reads low, and it failed its check on films. For about 55 bulk oxide glasses at room temperature, it gave a median 0.8 of the measured value, and 0.65 to 1.1 for eight in ten. About a quarter of those were measured as diffusivities, which we multiplied by our own heat capacities. For 19 oxide and nitride films the median was 0.8 too, but that range was 0.5 to 1.6, and it predicted the changes between one laboratory's films no better than assuming none. In–Zn and In–Ga–Zn oxides read 0.45 to 0.75, and no oxide of Hf or Zr could be checked. Other temperatures are nearly unchecked, and the cold values can be much lower still, as Si₃N₄'s was at 100 K.", "numerical_tests": "In tests on three to fourteen oxide cells each, other k-points, a higher cutoff or HSE06 moved the value at 300 K by under 2%. Twice the atoms moved Al₂O₃'s by 2%, and SiO₂'s by −1 ± 8%. VASP's force constants, with our own sum, agreed within 3% in two cells.", "cautions": ["Some of these results are doubtful; see the notes after them."], "at_300_k_w_per_m_k": 0.485, "its_standard_error_over_the_cells": 0.01, "by_cell_at_300_k_w_per_m_k": {"1": 0.45, "2": 0.506, "3": 0.533, "4": 0.474, "5": 0.472, "6": 0.477}, "thermal_diffusivity_at_300_k_mm2_per_s": 0.24, "by_temperature_w_per_m_k": {"100 K": 0.28, "150 K": 0.36, "200 K": 0.416, "250 K": 0.456, "300 K": 0.485, "400 K": 0.522, "500 K": 0.543, "600 K": 0.555}, "notes_on_the_results": {"cautions": ["In cell 3, some interpolated modes away from Γ are imaginary, and are left out."]}}, "minimum_thermal_conductivity": {"method": "Cahill and Pohl's formula, for comparison, with the speeds of sound from Voigt's averages of VASP's r²SCAN+rVV10 elastic constants. For those a learned potential proposed how the ions follow a strain.", "known_error": "For about 75 oxides and nitrides, the value at 300 K was a median 1.0 times the measured one, and 0.7 to 1.6 for eight in ten. Such cells' Young's moduli average about a fifth under the measured ones, so the speeds are probably a tenth low.", "longitudinal_and_transverse_speeds_km_per_s": [2.97, 1.69], "at_300_k_w_per_m_k": 0.53, "at_high_temperature_w_per_m_k": 0.55}, "thermodynamics": {"method": "Our harmonic sums over the same r²SCAN+rVV10 modes of our DFT code, at constant volume.", "known_error": "They weren't checked against measurements. They leave out anharmonicity, expansion, the glass transition and the configurational entropy.", "heat_capacity_j_per_g_k": {"100 K": 0.178, "150 K": 0.241, "200 K": 0.288, "250 K": 0.321, "300 K": 0.346, "400 K": 0.378, "500 K": 0.396, "600 K": 0.407}, "vibrational_entropy_at_300_k_j_per_k_and_mole_of_atoms": 25.4, "zero_point_energy_mev_per_atom": 59.2}, "vibrations": {"method": "Our sums over the same harmonic r²SCAN+rVV10 modes and Allen–Feldman diffusivities of our DFT code, with the cells pooled. A participation ratio is 1 where all atoms share a mode's energy equally.", "known_error": "They weren't checked against measurements. In four cells of various glasses, VASP's wavenumbers agreed within about 5 cm⁻¹ (root mean square). So small a cell describes the lowest band poorly, and overstates a localised mode's participation ratio.", "columns": ["per cent of the modes", "their mean diffusivity in mm²/s", "per cent of the conductivity at 300 K", "their mean participation ratio at Γ", "per cent of the infrared intensity at Γ, by the Born charges of every cell"], "by_wavenumber_per_cm": {"0 to 50": [6.4, 0.431, 14.4, 0.23, 0.7], "50 to 100": [12.2, 0.284, 18.0, 0.3, 2.4], "100 to 150": [10.7, 0.23, 12.5, 0.36, 3.8], "150 to 200": [9.8, 0.204, 10.0, 0.37, 5.1], "200 to 250": [8.6, 0.201, 8.2, 0.34, 7.6], "250 to 300": [8.0, 0.239, 8.7, 0.33, 11.2], "300 to 350": [7.1, 0.247, 7.5, 0.31, 8.7], "350 to 400": [5.6, 0.23, 5.2, 0.24, 6.9], "400 to 450": [4.5, 0.184, 3.1, 0.15, 5.4], "450 to 500": [3.5, 0.115, 1.4, 0.1, 4.1], "500 to 550": [2.7, 0.102, 0.9, 0.08, 5.8], "550 to 600": [3.7, 0.2, 2.1, 0.15, 12.9], "600 to 650": [4.7, 0.231, 2.8, 0.19, 12.0], "650 to 700": [3.7, 0.253, 2.2, 0.2, 6.6], "700 to 750": [4.6, 0.223, 2.1, 0.2, 4.3], "750 to 800": [3.1, 0.116, 0.7, 0.11, 1.9], "800 to 850": [0.9, 0.049, 0.1, 0.04, 0.6]}}, "dielectric_response": {"method": "Perturbation theory in r²SCAN+rVV10 by our DFT code, on a shifted 2×2×2 mesh, with the ions' part from the harmonic modes at Γ. One soft mode can dominate that part in a cell, so these are medians over every cell.", "known_error": "These weren't themselves checked against measurements. In 356 oxide cells both constants were a median 2% above those of a method in VASP, whose static constant erred by about 25% against measured oxides. That one was 1.6 to 1.8 times too high for five of nine films with much La or Zr, and only 0.4 to 0.6 of the four highest measured constants, those of Nb₂O₅, SrTa₂O₆, LaLuO₃ and a bismuth borate.", "electronic_dielectric_constant": 4.62, "static_dielectric_constant": 25.6, "mean_born_charges_e": {"O": -2.23, "Pb": 3.25, "Te": 4.32}}, "run_times": ["r²SCAN+rVV10 relaxation, perturbation theory with a field and Allen–Feldman sums in our DFT code, 6 runs (99 to 101 atoms): 658 to 889 s each on 16 vCPUs (AMD EPYC)."]}